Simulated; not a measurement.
{"formula": "Zr2FePtBi2", "space_group": "I-42d", "property": "phonon spectrum", "method": {"name": "harmonic phonons by finite displacements in r²SCAN", "program": "The DFT code for the forces and phonopy 4.13 for the interpolation, with our own scripts for the force constants and sums", "known_error": "In our tests of r²SCAN on insulators without moments, the highest optical frequency at Γ, without any longitudinal shift, was typically 1.3% from the measured one (91 crystals) and the entropy at 298 K 1.2% (62), with nine in ten within about 6 and 4%, but one soft polar mode was 30% too low."}, "notes": ["The force constants are from frozen waves at 4 distinct wavevectors, on a superlattice that is at least 12 Å across.", "The LO–TO splitting is from Born charges and ε∞ found by perturbation theory with r²SCAN.", "The optical frequencies at Γ are without the shift of the longitudinal modes.", "The sums over the modes are given whether or not the crystal survives to each temperature, and leave out anharmonicity and thermal expansion.", "An instability between the calculated wavevectors could be missed, as could a weak one to a uniform strain.", "The Debye temperature is that of a Debye spectrum with the same mean frequency, and can lie far from the usual one, which rests on the sound waves.", "The dispersion's lines are in the reciprocal axes of the conventional cell, and run from Γ up to the wave that doubles the primitive cell. A point with * is interpolated, which is least sure for the lowest branches, and can make a real mode imaginary. At ζ = 0 the longitudinal modes have their shift for that direction.", "Wavevectors q are in the reciprocal axes of the conventional cell.", "The vibrations are calculated without spin–orbit coupling, which can shift them with such heavy atoms.", "The remaining notes are on the crystal's structure and ground state.", "r²SCAN puts the magnetic metals Cr, Fe and Co too low in energy beside many of their compounds, so one that has been made can seem unstable, most of all where that element is among its competing phases."], "caution": "The crystal's structure or ground state is in some doubt; see the notes after the results.", "structure": {"cell": {"a": 6.374, "c": 12.62}, "sites": [["Zr", "8d", 0.2437, 0.25, 0.125], ["Fe", "4a", 0, 0, 0], ["Pt", "4b", 0, 0, 0.5], ["Bi", "8d", 0.7707, 0.25, 0.125]], "relaxed_in": "r²SCAN", "starting_structure": "a calculated one from the Open Quantum Materials Database"}, "values": {"has_imaginary_modes": false, "highest_frequency_cm-1": 272, "optical_frequencies_at_gamma_cm-1": [76, 77, 79, 79, 83, 84, 89, 102, 102, 117, 120, 121, 121, 141, 141, 154, 154, 166, 176, 176, 190, 191, 197, 199, 199, 211, 213, 215, 217, 217, 233, 233, 239], "highest_longitudinal_frequency_at_gamma_cm-1": 268, "frequencies_at_zone_boundary_cm-1": {"q = (0, 0, 1)": [45, 45, 54, 54, 79, 79, 79, 79, 84, 84, 100, 100, 123, 123, 124, 124, 133, 133, 156, 156, 169, 169, 190, 190, 194, 194, 195, 195, 206, 206, 212, 212, 245, 245, 254, 254], "q = (1/2, 0, 1/2)": [52, 61, 65, 69, 76, 81, 86, 92, 97, 98, 102, 105, 117, 121, 127, 128, 136, 140, 153, 153, 166, 171, 176, 184, 187, 189, 195, 197, 202, 205, 217, 218, 220, 229, 244, 272], "q = (1/2, 1/2, 0)": [67, 67, 79, 79, 81, 81, 86, 86, 108, 108, 119, 119, 125, 125, 133, 133, 138, 138, 148, 148, 162, 162, 177, 177, 185, 185, 188, 188, 202, 202, 209, 209, 240, 240, 246, 246]}, "dispersion_cm-1": {"(ζ, 0, 0)": {"ζ = 0": [0, 0, 0, 76, 77, 79, 79, 83, 84, 89, 102, 102, 117, 120, 121, 121, 141, 143, 154, 160, 166, 176, 176, 190, 191, 197, 199, 200, 211, 213, 215, 217, 218, 233, 239, 268], "ζ = 1/2*": [46, 52, 70, 71, 80, 80, 83, 85, 97, 101, 108, 111, 119, 119, 127, 127, 137, 142, 151, 153, 160, 173, 177, 181, 187, 189, 196, 199, 201, 205, 211, 217, 226, 235, 242, 270], "ζ = 1": [45, 45, 54, 54, 79, 79, 79, 79, 84, 84, 100, 100, 123, 123, 124, 124, 133, 133, 156, 156, 169, 169, 190, 190, 194, 194, 195, 195, 206, 206, 212, 212, 245, 245, 254, 254]}, "(ζ, ζ, 0)": {"ζ = 0": [0, 0, 0, 76, 77, 79, 79, 83, 84, 89, 102, 102, 117, 120, 121, 121, 141, 143, 154, 160, 166, 176, 176, 190, 191, 197, 199, 200, 211, 213, 215, 217, 218, 233, 239, 268], "ζ = 1/4*": [38, 43, 71, 78, 82, 85, 86, 86, 91, 95, 102, 105, 120, 120, 125, 129, 137, 141, 153, 156, 166, 176, 178, 178, 189, 190, 191, 195, 201, 206, 211, 219, 228, 234, 245, 260], "ζ = 1/2": [67, 67, 79, 79, 81, 81, 86, 86, 108, 108, 119, 119, 125, 125, 133, 133, 138, 138, 148, 148, 162, 162, 177, 177, 185, 185, 188, 188, 202, 202, 209, 209, 240, 240, 246, 246]}, "(0, 0, ζ)": {"ζ = 0": [0, 0, 0, 76, 79, 79, 80, 83, 84, 89, 102, 102, 117, 121, 121, 124, 141, 141, 154, 154, 166, 176, 176, 190, 194, 197, 199, 199, 211, 215, 217, 217, 233, 233, 239, 253], "ζ = 1/2*": [28, 28, 58, 68, 68, 79, 80, 84, 84, 91, 91, 97, 117, 121, 121, 126, 135, 135, 160, 164, 164, 178, 182, 182, 194, 198, 198, 199, 206, 209, 212, 212, 241, 241, 247, 254], "ζ = 1": [45, 45, 54, 54, 79, 79, 79, 79, 84, 84, 100, 100, 123, 123, 124, 124, 133, 133, 156, 156, 169, 169, 190, 190, 194, 194, 195, 195, 206, 206, 212, 212, 245, 245, 254, 254]}}, "density_of_states": {"bin_width_cm-1": 20, "percent_of_modes": [0, 1, 3, 10, 13, 8, 14, 6, 9, 16, 10, 5, 4, 2]}, "mean_frequency_cm-1": 148, "mean_frequency_by_element_cm-1": {"Zr": 169, "Fe": 213, "Pt": 116, "Bi": 111}, "debye_temperature_of_the_mean_frequency_K": 284, "widest_gap_cm-1": 0, "zero_point_energy_meV_per_atom": 27.5, "vibrational_free_energy_meV_per_atom": {"50 K": 27, "100 K": 22, "200 K": 1, "298 K": -31, "600 K": -174, "1000 K": -423}, "vibrational_entropy_J_per_K_mol_atoms": {"50 K": 4.1, "100 K": 13.0, "200 K": 27.0, "298 K": 36.3, "600 K": 53.2, "1000 K": 65.9}, "isochoric_heat_capacity_J_per_K_mol_atoms": {"50 K": 8.4, "100 K": 17.2, "200 K": 22.5, "298 K": 23.8, "600 K": 24.6, "1000 K": 24.8}, "isochoric_specific_heat_at_298_K_J_per_g_K": 0.168, "mean_on_site_force_constant_N_per_m": {"Zr": 165, "Fe": 156, "Pt": 171, "Bi": 174}, "rms_displacement_along_one_axis_at_298_K_Å": {"Zr": 0.07, "Fe": 0.071, "Pt": 0.068, "Bi": 0.069}, "rms_displacement_along_one_axis_at_0_K_Å": {"Zr": 0.035, "Fe": 0.04, "Pt": 0.029, "Bi": 0.029}, "rms_displacement_by_axis_at_298_K_Å": {"Zr": {"c": 0.07, "perpendicular to c": 0.07}, "Fe": {"c": 0.07, "perpendicular to c": 0.071}, "Pt": {"c": 0.069, "perpendicular to c": 0.068}, "Bi": {"c": 0.069, "perpendicular to c": 0.069}}}, "ground_state": {"method": "r²SCAN", "program": "dft", "energy_above_hull_meV_per_atom": 71, "magnetic_order": "none"}, "notes_on_the_results": {"notes": ["The zone's boundary is listed only where a wave doubles the cell. The softest mode there has 53% of its kinetic energy on Bi, 23% on Zr and 17% on Pt, and moves the atoms mostly perpendicular to c.", "The spectrum has no gap wider than 6 cm⁻¹.", "The remaining notes are on the crystal's structure and ground state.", "Spin–orbit coupling narrows the gap in r²SCAN little, if at all. In our tests on such compounds of Pb, Bi or Po, that gap was typically 20 to 30% narrower than HSE06's, which may itself be too wide."]}, "run_times": {"this_property": ["r²SCAN single point (12 atoms, 256 k-points): 34 s on 4 vCPUs (AMD EPYC).", "r²SCAN single point, 47 runs: from 21 s (12 atoms, 256 k-points) to 93 s (24 atoms, 128 k-points) on 16 vCPUs (AMD EPYC), summing to 50 min.", "r²SCAN DFPT permittivity and Born charges with their ground state (12 atoms, 5×5×5 k-mesh, further k-points of its own for the field's response): 36 s on 16 vCPUs (AMD EPYC).", "phonopy, phonon spectrum and thermal properties from given force constants (12 atoms): 3 s on 4 vCPUs (AMD EPYC).", "phonopy, phonon density of states from given force constants (12 atoms): 2 s on 4 vCPUs (AMD EPYC).", "phonopy, phonon dispersion from given force constants (12 atoms): 2 s on 4 vCPUs (AMD EPYC).", "Together these used 14 vCPU-hours."]}}